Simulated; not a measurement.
{"formula": "GdBi2O4Cl", "space_group": "P4/mmm", "property": "vacancy", "of": {"defect": "O vacancy", "charge": 0}, "method": {"name": "r²SCAN supercell, relaxed in a fixed cell", "program": "dft", "known_error": "In 25 pure metals the vacancy's energy was 0.3 eV from the measured one on average and up to 1.1 eV off, and O's in twelve oxides 0.8 eV and up to 1.9; no alloy or metallic compound was checked, and of magnetic compounds only two oxides, whose O vacancies were 0.3 and 0.9 eV too high."}, "notes": ["It is in an antiferromagnetic supercell of 80 atoms that repeats every 12.3 Å.", "In the compound the chemical potential of O is at most its element's, and wherever it is lower, the vacancy costs less by as much.", "Only the neutral defect was calculated, though in a crystal with a gap a charged one may cost less.", "The values leave out spin–orbit coupling.", "The remaining notes are on the crystal's structure and ground state.", "The gap in r²SCAN is typically 20 to 30% too narrow, by our tests.", "With spin–orbit coupling a gap in r²SCAN is usually too narrow, so it needn't be nearer the real one than the gap without.", "r²SCAN can choose the wrong magnetic order, or give one to a crystal that really has none."], "values": {"formation_energy_with_its_atom_put_in_its_element_eV": 4.14, "the_same_with_no_atom_moved_eV": 4.43, "element_as": "O₂ molecules", "change_of_net_moment_muB": 0.0}, "structure": {"cell": {"a": 3.885, "c": 9.02}, "sites": [["Gd", "1a", 0, 0, 0], ["Bi", "2h", 0.5, 0.5, 0.2787], ["O", "4i", 0, 0.5, 0.157], ["Cl", "1b", 0, 0, 0.5]], "relaxed_in": "r²SCAN", "starting_structure": "a measured one from the Crystallography Open Database"}, "ground_state": {"method": "r²SCAN", "program": "dft", "energy_above_hull_meV_per_atom": 0, "magnetic_order": "antiferromagnetic"}, "notes_on_the_results": {"notes": ["Relaxing moves the nearest atoms: 2 Bi by 0.12 Å inwards; 2 Gd by 0.13 Å outwards.", "The crystal's gap in r²SCAN is 1.79 eV, and the vacancy leaves 2.0 electrons in levels about 0.3 eV under the conduction band. In so small a cell, the vacancy's energy can lie 0.5 eV from a lone one's.", "A learned potential (PET-OMat) gave DFT its first guess. It also pushed the atoms around this vacancy to look for other minima, and the lowest that it reached in that way led DFT to the same energy as another starting structure."]}, "run_times": {"this_property": ["The learned potential PET-OMat, relaxations of a supercell with a vacancy (79 atoms, 1 defect position): 66 s on 16 vCPUs (AMD EPYC).", "r²SCAN relaxation in a fixed cell, 3 runs (9 k-points, spin-polarised): from 93 s (80 atoms, 5 steps) to 2.9 min (79 atoms, 9 steps) on 16 vCPUs (AMD EPYC), summing to 6.8 min.", "r²SCAN single point, 2 runs (16 atoms, spin-polarised): 15 s (45 k-points) and 18 s (80 k-points) on 4 vCPUs (AMD EPYC).", "r²SCAN single point, 3 runs (79 atoms, spin-polarised): from 74 s (9 k-points) to 2.6 min (16 k-points) on 16 vCPUs (AMD EPYC), summing to 5.3 min.", "Together these used 3.5 vCPU-hours.", "Its runs, timed or not, include those on the perfect crystal, but not any shared ones behind its element's energy."]}}